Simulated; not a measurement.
{"formula": "PrOBr", "space_group": "P4/nmm", "property": "point defect", "of": {"defect": "interstitial H"}, "method": {"name": "DD-RSH-CAM supercell at one k-point, with the atoms held where r²SCAN+rVV10 left them after a search in PBEsol, and corrected for its size", "program": "VASP 6.6.1, with our DFT code for the band gap and the permittivities, and pydefect 0.10.1 for the correction", "known_error": "Hydrogen's levels were 0.13 eV from measured ones on average in eight semiconductors, though in wide gaps it came out deep where a shallow state is also seen."}, "notes": ["Charges from +1 to −1 were calculated, in a supercell of 48 atoms whose images lie 11.0 Å apart. There, at one mean-value k-point, away from Γ, VASP relaxed eleven defect structures with PBEsol, and then, with r²SCAN+rVV10, the best at each charge that the defect held. A relaxation stops, often at its first step in the second functional, once it is predicted to gain under 4 meV more in the first or 8 meV in the second, and that gain is counted. One that runs out of steps may have up to 50 meV left. The size correction (after Kumagai and Oba) uses a static permittivity of 10.6 to 13.8 by axis.", "Only its likeliest places were calculated, so a lower one may have been missed. Only the nearest neighbours are listed, so longer bonds may be left out.", "In our tests on nine oxides of Zn, Cd or main-group metals, DD-RSH-CAM's gap was always wider than the measured one, by 0.7 eV on average. So this gap may be too wide, and levels may lie nearer one edge or both than is given.", "The remaining notes are on the crystal's structure and ground state.", "Pr is calculated as trivalent, with its 4f electrons held in the core, so their moment and levels are left out. Its PAW file is pslibrary's, regenerated with an added f projector that was set by agreement with VASP.", "Pr's filled 4f level can really lie above the anions' bands, and narrow the gap greatly.", "The gap in r²SCAN+rVV10 is usually too narrow, unless a real 4f level lies inside it."], "values": {"host_band_gap_eV": 6.42, "stable_charges": [1, -1], "transition_levels": [{"charges": "+1/-1", "above_valence_band_eV": 4.23, "below_conduction_band_eV": 2.19}]}, "structure": {"origin_choice": 2, "cell": {"a": 4.107, "c": 7.364}, "sites": [["Pr", "2c", 0.25, 0.25, 0.1613], ["O", "2a", 0.75, 0.25, 0], ["Br", "2c", 0.25, 0.25, 0.636]], "relaxed_in": "r²SCAN+rVV10", "starting_structure": "a measured one from the Crystallography Open Database"}, "ground_state": {"method": "r²SCAN+rVV10", "program": "our DFT code", "energy_above_hull_meV_per_atom": 0, "magnetic_order_without_4f_moments": "none"}, "notes_on_the_results": {"notes": ["VASP then ran DD-RSH-CAM on three of the defect's structures and on the perfect cell, with the atoms held. Those are the states that were stable in r²SCAN or might become so, and the hybrid hasn't tested any other charge. The valence-band top is the perfect cell's highest level, moved by r²SCAN's step from its k-point to the true top, and the gap of 6.4 eV is DD-RSH-CAM's by our DFT code. The 4f electrons of Pr are held in the core, so any band edge, level or trapping that they would bring is left out. DD-RSH-CAM's share of exact exchange falls from 100% at short range to 22% at long range, which is the inverse of the crystal's electronic permittivity, and is half way between at 0.4 Å.", "As the Fermi level rises through the gap, the defect's charge goes from +1 to −1. (+1/−1) lies 4.23 eV above the valence-band top and 2.19 eV below the conduction-band bottom. It takes more than one electron at once (negative U), and there the charge 0 lies 0.74 eV higher.", "Counting from the valence-band top, the study from r²SCAN+rVV10's energies, in HSE06's gap of 5.5 eV, has (+1/−1) at 3.66 eV. That puts (+1/−1) 1.87 eV below HSE06's conduction-band bottom.", "At a charge of +1, it has 1 O at 0.99 Å. At a charge of −1, it has 2 Pr at 2.17 Å, 1 O at 2.45 Å and 2 Br at 2.50 to 2.55 Å."]}, "run_times": {"this_property": ["Our DFT code, r²SCAN DFPT permittivity and Born charges with their ground state (6 atoms, 64 k-points, 64-point k-mesh for the field's response in a reduced basis, 288-point k-mesh for the sum of the electric susceptibility): 59 s on 4 vCPUs (AMD EPYC).", "Our DFT code, RPA@r²SCAN dielectric matrix at one q-point with its ground state (6 atoms, 4 k-points, 1,115 empty bands, 150 eV screening cutoff): 13 s on 16 vCPUs (AMD EPYC).", "Our DFT code, DD-RSH-CAM single point (6 atoms, 75 k-points): 15 s on 16 vCPUs (AMD EPYC).", "Our DFT code, DD-RSH-CAM's screened stand-in single point with band energies (6 atoms, 75 k-points, bands at 3 k-points): 38 s on 16 vCPUs (AMD EPYC).", "Our DFT code, r²SCAN single point, 2 runs (6 atoms): 6 s (64 k-points) and 9 s (294 k-points) on 4 vCPUs (AMD EPYC).", "Our DFT code, r²SCAN single point with band energies, 3 runs (6 atoms): from 5 s (144 k-points, bands at 4 k-points) to 8 s (64 k-points, bands at 66 k-points) on 4 vCPUs (AMD EPYC), summing to 20 s.", "Our DFT code, HSE06 single point with band energies (6 atoms, 75 k-points, bands at 3 k-points): 34 s on 16 vCPUs (AMD EPYC).", "Our DFT code, r²SCAN DFPT Γ-point phonons, permittivity and Born charges with their ground state (6 atoms, 64 k-points, 64-point k-mesh for the field's response in a reduced basis, 288-point k-mesh for the sum of the electric susceptibility): 91 s on 4 vCPUs (AMD EPYC).", "pydefect, finite-size charge corrections, 13 runs: 2 to 4 s each on 4 vCPUs (AMD EPYC), summing to 30 s.", "Its runs, timed or not, include those on the perfect crystal, and the semilocal search for the defect's structures."]}}